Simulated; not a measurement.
{"formula": "Pu(SO4)(TeO3)", "space_group": "P2_1/c", "property": "orbital make-up of the electronic states", "method": {"name": "r²SCAN+rVV10, with Löwdin's projections of the states", "program": "our DFT code", "known_error": "In our tests on 61 crystals, our DFT code and VASP agreed within 0.05 eV on a centre and 1 point on a share nine times in ten, but another choice of orbitals often changes a share by 10 to 60% of itself, and typically moves a centre by 0.1 eV, or by 0.3 for an early metal's d and 0.7 for a metal's p."}, "notes": ["Our DFT code projects the states on free atoms' orbitals, made orthogonal by Löwdin's method, and our own script averages over energy, so counts and shares are approximate.", "A shell's centre is the mean energy of the middle 80% of its filled states, over all its element's atoms, and its marks are the means around their 10% and 90% points. Its count includes its share of the bonds, so a formally empty shell has one too.", "What a shell has below the lowest energy that is counted, as in the 2s bands of N, O and F, is left out, so its count can be short.", "Energies are from the valence-band top, and states are counted down to −12 eV, or −17 for Te 5s. A shell may have gaps between its marks, so its centre is a mean and needn't be a level. Weight in a distant band can pull a mark far out, and the centre too.", "In reality the 5f states of Pu are much changed by spin–orbit coupling and by correlation, which are left out, so their figures are only a rough guide.", "The shares of the highest filled and the lowest empty state are means over any states that are degenerate with them. Those within 0.3 eV can differ, since a flatter band nearby can outweigh that state.", "The rest of the states lies in shells that aren't named, such as most elements' outer s, or in no orbital, as between the atoms. Most metals' empty p shells aren't projected on, so their neighbours' counts and shares take in part of that weight.", "The d shell of Pu is wide enough to take in part of the neighbours' states, so its weight in the filled states can be too high.", "These states are calculated without spin–orbit coupling, which would split Te 5p.", "The remaining notes are on the crystal's structure and ground state.", "A partly filled 5f shell has several states in r²SCAN, and a calculation can end in one that is up to 0.1 eV per atom above the lowest, with another gap and another ranking of the magnetic orders.", "r²SCAN puts the filled 5f levels of plutonium too high and the empty ones too low, so the real gap may be much wider than r²SCAN's, as it was by 1.5 to 2 eV in our tests of three dioxides.", "r²SCAN+rVV10 can choose the wrong magnetic order, or give one to a crystal that really has none."], "caution": "The crystal's structure or ground state is in some doubt; see the notes after the results.", "structure": {"cell": {"a": 7.384, "b": 13.495, "c": 5.531, "beta": 109.37}, "sites": [["Pu", "4e", 0.0821, 0.1323, 0.4119], ["Te", "4e", 0.2459, 0.6269, 0.7749], ["S", "4e", 0.3785, 0.137, 0.0992], ["O", "4e", 0.0748, 0.7221, 0.8323], ["O", "4e", 0.0835, 0.5844, 0.4568], ["O", "4e", 0.1375, 0.5419, 0.9634], ["O", "4e", 0.249, 0.2182, 0.1348], ["O", "4e", 0.3059, 0.0965, 0.8385], ["O", "4e", 0.3624, 0.0621, 0.2904], ["O", "4e", 0.4255, 0.6731, 0.3374]], "relaxed_in": "r²SCAN+rVV10", "starting_structure": "a measured one from the Crystallography Open Database"}, "values": {"filled_shells": {"Pu 6d": {"electrons_per_atom": 1.4, "centre_eV": -4.13, "lower_mark_eV": -8.0, "upper_mark_eV": -1.5}, "Pu 5f": {"electrons_per_atom": 4.7, "centre_eV": -1.01, "lower_mark_eV": -3.0, "upper_mark_eV": -0.2}, "Te 5s": {"electrons_per_atom": 1.3, "centre_eV": -8.05, "lower_mark_eV": -9.9, "upper_mark_eV": -1.4}, "Te 5p": {"electrons_per_atom": 1.8, "centre_eV": -4.17, "lower_mark_eV": -6.4, "upper_mark_eV": -1.3}, "S 3p": {"electrons_per_atom": 1.2, "centre_eV": -6.81, "lower_mark_eV": -7.4, "upper_mark_eV": -4.3}, "O 2p": {"electrons_per_atom": 4.8, "centre_eV": -3.11, "lower_mark_eV": -7.0, "upper_mark_eV": -1.0}}, "shares_within_0.3_eV_of_the_valence_band_top_percent": {"Pu 5f": 57, "O 2p": 37, "Te 5p": 2, "Pu 6d": 1, "Te 5s": 1, "the rest": 3}, "shares_within_0.3_eV_of_the_conduction_band_bottom_percent": {"Pu 5f": 89, "O 2p": 6, "Te 5p": 1, "Pu 6d": 1, "the rest": 3}, "shares_of_the_highest_filled_state_percent": {"Pu 5f": 50, "O 2p": 46, "Pu 6d": 2, "Te 5p": 1, "Te 5s": 1, "the rest": 2}, "shares_of_the_lowest_empty_state_percent": {"Pu 5f": 92, "O 2p": 4, "Te 5p": 1, "the rest": 2}, "other_spins_edge_below_the_valence_band_top_eV": 0.61, "other_spins_edge_above_the_conduction_band_bottom_eV": 0.97, "top_and_bottom_have_opposite_spins": false}, "ground_state": {"method": "r²SCAN+rVV10", "program": "our DFT code", "energy_above_hull_meV_per_atom": 0, "magnetic_order": "ferromagnetic", "kind_of_order_is_decided_in_this_method": false}, "notes_on_the_results": {"notes": ["The remaining notes are on the crystal's structure and ground state.", "The ground state's moments on plutonium are the spins alone, without the orbital moments that spin–orbit coupling brings. The real moments on plutonium, and their order, may be quite different, or they may vanish.", "The magnetic order is undecided, since the lowest states are too close to rank with confidence.", "The gap depends on the order: in r²SCAN+rVV10 and on the same k-points, another state, with opposed spins and no net moment, has a gap that is 0.08 eV wider."]}, "run_times": {"this_property": ["Our DFT code, r²SCAN+rVV10 single point with density of states (40 atoms, 60 k-points, 440-point k-mesh for the density of states, spin-polarised): 5.9 min on 16 vCPUs (AMD EPYC)."]}}